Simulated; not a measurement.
{"formula": "Cu2InGaO4", "space_group": "P-3m1", "property": "point defect", "of": {"defect": "Cr on Cu's site"}, "method": {"name": "r²SCAN supercell at one k-point, searched from several starting structures in PBEsol, corrected for its size, and set against HSE06's band edges", "program": "VASP 6.6.1, with our DFT code for the band edges and the permittivity, and pydefect 0.10.1 for the correction", "known_error": "Twenty-nine levels of Ti to Cu, nearly all in tetrahedral semiconductors, were 0.2 eV from measured ones on average, but both in gaps of over 3.5 eV were 0.8 too high; formation energies were 0.5 eV off for Schottky and Frenkel pairs, nearly all in halides, and a like calculation of neutral oxygen vacancies was 0.8 eV off."}, "notes": ["Charges from +3 to −1 were calculated, in a supercell of 96 atoms whose images lie 10.9 Å apart. There, at one mean-value k-point, away from Γ, VASP relaxed 33 defect structures with PBEsol, and then, with r²SCAN, the best at each charge that the defect held. A relaxation stops, often at its first step in the second functional, once it is predicted to gain under 4 meV more in the first or 8 meV in the second, and that gain is counted. One that runs out of steps may have up to 50 meV left. The size correction (after Kumagai and Oba) uses a static permittivity of 6.7 to 11.0 by axis.", "Only the nearest neighbours are listed, so longer bonds may be left out.", "The remaining notes are on the crystal's structure and ground state.", "r²SCAN binds monovalent Cu in oxides too weakly against divalent Cu and the metal, by about 0.1 eV for each Cu atom in our test against measurement. So it makes Cu₂O unstable against CuO and Cu, though the real one is stable.", "r²SCAN puts Cu's and Ag's filled d levels too high, so such a compound's gap is typically 0.8 to 1.5 eV too narrow, and can close."], "caution": "Some of these results are doubtful; see the notes after them.", "structure": {"cell": {"a": 3.132, "c": 11.548}, "sites": [["Cu", "2d", "1/3", "2/3", 0.2584], ["In", "1a", 0, 0, 0], ["Ga", "1b", 0, 0, 0.5], ["O", "2d", "1/3", "2/3", 0.0992], ["O", "2d", "1/3", "2/3", 0.4177]], "relaxed_in": "r²SCAN", "starting_structure": "a calculated one from the Open Quantum Materials Database"}, "values": {"stable_charges": null, "transition_levels": null, "formation_energy_with_fermi_level_at_valence_band_top_eV": null, "formation_energy_with_fermi_level_in_mid_gap_eV": null}, "ground_state": {"method": "r²SCAN", "program": "our DFT code", "energy_above_hull_meV_per_atom": 66, "magnetic_order": "none"}, "notes_on_the_results": {"notes": ["The band edges are HSE06's, by our DFT code, 1.9 eV apart. Aligned by the mean electrostatic potential, HSE06's valence-band top lies 0.80 eV below r²SCAN's, and its conduction-band bottom 0.24 eV above r²SCAN's, whose gap is 0.83 eV with the supercell's settings. Unless it is said below, a deep level stays put while those edges move, so its depth changes by that edge's shift.", "The defect's levels aren't settled, since at a charge of −1 a run didn't finish or didn't settle.", "The study goes on without counting those runs of the defect, so none of the numbers below is settled. That leaves no calculated state at a charge of −1, though one there may be stable. It may lie far lower, so any formation energy below may be far too high, and any charge beyond those that were calculated is a guess. As the Fermi level rises through the gap, the defect's charge goes from +1 to 0. (+1/0) lies 1.28 eV above the valence-band top and 0.59 eV below the conduction-band bottom.", "At a charge of +1, with four unpaired electrons and 94% of the atoms' spin on one Cr, it has 2 O at 1.91 Å, where Cu had 2 O at 1.84 Å. At a charge of 0, with five unpaired electrons and 86% of the atoms' spin on one Cr, it has 2 O at 1.94 Å, where Cu had 2 O at 1.84 Å.", "Formation energy, not settled: 3.37 eV with the Fermi level in mid-gap (2.44 eV at the valence-band top and 3.72 eV at the conduction-band bottom), under the conditions of growth that favour the defect most, with chemical potentials, counted from the elements at 0 K, of −3.96 eV for Cr and 0.00 eV for Cu, in equilibrium with solid CuO from the Materials Project and solid CuCrO₂ from the Materials Project. These energies put the crystal 66 meV per atom above its competing phases of other formulas, so it is taken as level with them, which narrows the chemical potentials' range or fixes them.", "At a charge of 0 the defect can capture a hole from the valence-band top, which frees 1.28 eV. Its luminescence isn't settled, since its levels aren't, so these numbers are only for information. The atoms then move, by 0.7 amu^½ Å in mass-weighted distance, and give 0.25 eV to phonons, so the emission peaks at 1.03 eV. Of that relaxation, 0.16 eV is the correction for the cell's size, mostly for the ions' polarisation beyond it. The motion and its forces are only those within the cell. By the forces that set off that motion, the phonons' mean energy is 75 meV, and so the Huang–Rhys factor is 3.4. That makes the band 0.32 eV wide at half its height in the cold, and 0.34 eV at 300 K. The two states' parabolas cross 1.0 eV up, which is the classical barrier to capture without light. Any error in HSE06's gap passes into these energies.", "At a charge of +1 and −1 at least one starting structure didn't settle, or rearranged the whole cell, and is left out. Where Cr has a partly filled d or f shell, its levels are less sure, since r²SCAN misplaces such a shell."]}, "run_times": {"this_property": ["Our DFT code, r²SCAN single point (8 atoms, 144 k-points): 7 s on 4 vCPUs (Intel Xeon Platinum 8488C).", "Our DFT code, HSE06 single point with band energies (8 atoms, 225 k-points, bands at 3 k-points): 48 s on 16 vCPUs (AMD EPYC).", "Our DFT code, r²SCAN single point with band energies (8 atoms, 225 k-points, bands at 4 k-points): 7 s on 4 vCPUs (AMD EPYC).", "Our DFT code, r²SCAN DFPT Γ-point phonons, permittivity and Born charges with their ground state (8 atoms, 225 k-points, further k-points of its own for the field's response): 33 s on 16 vCPUs (AMD EPYC).", "pydefect, finite-size charge corrections, 30 runs: 2 to 4 s each on 4 vCPUs, summing to 74 s.", "Its runs, timed or not, include those on the perfect crystal, and any on an element, but not those behind its hull of competing phases."]}}